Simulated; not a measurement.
{"defect": "a vacancy of O", "passivant": "H", "place": "0.7 Å into the amorphous Al₂O₃ from interface 1, orthorhombic Hf₀.₅Zr₀.₅O₂(100) under amorphous Al₂O₃", "stack": "orthorhombic Hf₀.₅Zr₀.₅O₂(100) on amorphous Al₂O₃", "series": ["the passivants of one O vacancy (at O253, a vacancy of O) in a stack of orthorhombic Hf₀.₅Zr₀.₅O₂(100) on amorphous Al₂O₃, by the passivant"], "model": "The clean cell has 285 atoms and is 11.3 × 11.3 Å in the plane. It repeats 13 Å of orthorhombic Hf₀.₅Zr₀.₅O₂ and 11 Å of amorphous Al₂O₃, with no vacuum. The periodic stack has 13 Å of orthorhombic Hf₀.₅Zr₀.₅O₂(100), at its own lattice, and 11 Å of amorphous Al₂O₃, with two abrupt interfaces and no hydrogen. The crystal's longest axis is normal to the interfaces, so it is polarised along them, and not across them. The glass was melted and quenched between the crystal's faces, with springs to keep the crystal whole, on the learned potential NEP89, and then annealed on the learned potential PET-MAD, while a restraint kept the layers from polarising along the normal. This one was chosen from 8 that r²SCAN relaxed, by their energies, gaps, built-in fields and odd coordinations. It was made with Hf, of which Zr then replaced half, in an ordered pattern. r²SCAN aged it by keeping whichever of 322 local disturbances lowered it, and relaxed its atoms and its period. The disorder of so small a cell leaves a built-in field of about 0.3 V/nm in the orthorhombic Hf₀.₅Zr₀.₅O₂, in r²SCAN. It is one model of many possible local structures.", "method": "Plane-wave PAW DFT in our DFT code, with waves that fade out about a cutoff of 510 eV and end at 561, the one k-point (¼, ¼, ¼) and 0.01 eV of Gaussian smearing. The meta-GGA r²SCAN and the screened hybrid HSE06 each relaxed all the atoms, at a fixed lattice. The learned potential PET-MAD, which knows no charge, relaxed 36 starts of the bare defect and 44 with the passivant, and proposed their forms. Rough neutral single points, and then the relaxed states' orbitals, suggested which charges could be stable with the Fermi level between about 0.0 and 5.8 eV on HSE06's scale below. No charge past ±4 was tried, nor past ±2 in a cell that differs from the clean one only by an O atom or an added H. r²SCAN relaxed the likeliest forms, and any that were built by rule, with the charge +2, +1 or 0 when bare and +3, +2, +1, 0 or −1 with the passivant. In each charge that the bare defect or the passivated one held, it also relaxed any new form among the lowest two that another learned potential found from those forms and 32 or more distortions. For the bare and the passivated defect that search had two rounds, whose starts and forms are counted together, repeats included. The second had more and other distortions, and handed up to twice as many forms to r²SCAN. HSE06 relaxed the lowest of them, and further starts. Each charge's lowest state was then solved again with a free spin and a search for lower electronic states. A charge counts only if it stays at the defect, and its periodic images are removed by this study's own solution of Komsa and Pasquarello's model for layered dielectrics. The single points are only of the charges that HSE06 holds. So small a cell can't show a shallow level. A layer's band edges are calculated apart, in the same functional on a k-mesh, and lined up by the potential at its inner atoms. They are the bulk material's, and lack a thin layer's confinement, though a monolayer's are those of the lone sheet. A crystal's have r²SCAN's shift from spin–orbit coupling, which nothing else has, and a glass's lie in the tails of its bands. No energy has vibrations or temperature.", "known_errors": "Against 10 measured activation energies of H₂'s reaction with dangling bonds and of the H's loss, with zero-point terms, HSE06 was 0.35 eV off on average (16% of their size). That missed our marks, but beat predicting no change between like cases. The others' mean misses were: HISS 0.36 eV (17%), r²SCAN 0.39 eV (18%). At the Si and Ge of a channel, its barriers counted from H₂ in the gas were on average 0.33 eV too low (21%), and its energies to free an H atom 0.48 eV too high (18%). Some of the measured barriers count from H₂ dissolved in the oxide, which could move that first error by 0.1 eV (6%) either way. Those are all in Si, SiGe, SiC or SiO₂, and no other material's, passivant's or step's energy was checked. r²SCAN's anharmonic X–H stretches were on average 2.6% from 12 measured ones, some of them on free surfaces. That failed our check, as it did no better between like cases than predicting no change. Against 10 measured levels of dangling bonds at Si and SiC under SiO₂, HSE06 was 0.58 eV off on average (28% of the gap). That failed our check, as it did no better between like cases than predicting no change. On Si its +1/0 levels were on average 0.31 eV too low (28%), and its 0/−1 levels 0.13 eV too high (12%). On SiC those of a C adatom over a second-layer C, which may not be the measured centre, were 2.01 eV too high (62%). Against 46 measured levels of main-group defects in bulk crystals, placed in the middle of such stacks' channels, HSE06 gave a value for 43, and was 0.13 eV off on average (7% of the gap). That missed our marks, but beat predicting no change between like cases. Against 24 measured levels of transition metals placed likewise, HSE06 was 0.18 eV off on average (13% of the gap). That passed our check. Against 9 measured levels in insulators, which are less surely assigned, HSE06 gave a value for 7, and was 0.54 eV off on average (8% of the insulator's calculated gap), mostly too low. That missed our marks, but beat predicting no change between like cases. Against 36 measured valence offsets at insulators, HSE06 was 0.73 eV off on average (36% of their size), mostly too low. That missed our marks, but beat predicting no change between like cases. HSE06's isotropic hyperfine couplings were a median of 22% from 9 measured ones. That missed our marks, but beat predicting no change between like cases. A 4×4 k-mesh moved r²SCAN's formation energies of seven defects by up to 0.03 eV (about 1%) in a stack on Si that is 12 Å wide, and a Si vacancy's by 0.18 eV (about 5%) in one of 11 Å. The search for forms had one round unless the method says two, and it can miss a lower one, above all in a glass. After one round, a harder search put some charge over 0.1 eV lower in r²SCAN in 18 of 70 random defects, by 0.55 eV on average (19% of those formation energies) and up to 1.3. After two, a third round did so in 8 of 50 others, by 0.47 eV on average (23% of those formation energies) and up to 1.0. A state with fewer than two unpaired electrons had our DFT code's light search for lower electronic states, and its standard one lowered none of 180 such states. In 139 defects, VASP's r²SCAN levels on the same structures differed by 0.02 eV on average (0.8% of the first layer's HSE06 gap). In 73 cases drawn at random, a wider search from another seed found a passivated form over 0.1 eV lower in r²SCAN for 21, by up to 3.44 eV (74% of its binding energy). In 69 cases, VASP's r²SCAN binding energy on the same structures differed by 0.03 eV on average (0.5%).", "notes": ["In HSE06's charge +3 the passivant has left the vacancy's neighbours, and bonds only to O211. That charge's energies and levels are those of the open vacancy with the passivant beside it.", "In HSE06's charge +2 the passivant has left the vacancy's neighbours, and bonds only to O137. That charge's energies and levels are those of the open vacancy with the passivant beside it.", "The lone interstitial: In HSE06's charge +1 it brings the new bonds Al179–O205 and O212–H286. In HSE06's charge −1 it brings the new bonds Zr5–O276, Al168–H286, Al174–H286 and Al185–O230.", "In HSE06 the valence band of amorphous Al₂O₃ reaches into the gap of orthorhombic Hf₀.₅Zr₀.₅O₂, to 0.36 eV, so a level or a Fermi level under that lies in that band.", "Bare: No vacancy was annealed. An ionic glass can close up around an ionised one, so charge +2 may reach lower forms, which would raise its levels. In two bulk cells of amorphous IGZO, anneals gained 0.5 to 0.9 eV, though much of that may have been the glass's own ageing.", "Bare: A level within about 1 eV of an edge of amorphous Al₂O₃ may be that of a carrier which the glass traps by itself, beside the defect.", "With the passivant: In charge +3 it lies 2.0 Å into the amorphous Al₂O₃ from interface 1, orthorhombic Hf₀.₅Zr₀.₅O₂(100) under amorphous Al₂O₃."], "conventions": "Edges, levels and orbitals count from each functional's own valence edge of orthorhombic Hf₀.₅Zr₀.₅O₂, where that layer comes nearest to the bare defect, though a lone interstitial inside that layer counts from the edge at its own place. A built-in field makes that edge vary with depth, which moves any energy that changes the charge. A binding energy is what it takes to remove the passivant, and a reaction energy is negative where passivation gives energy off. An energy at an edge or at mid-gap has the Fermi level there in orthorhombic Hf₀.₅Zr₀.₅O₂, and each defect in its lowest held charge. Atoms keep their numbers in the clean stack, added ones follow those, and z runs across the layers. Each near atom is at its periodic image nearest the defect, so a bond may cross the cell's edge. An IAO charge is an atom's charge in our DFT code's intrinsic atomic orbitals.", "band_edges_eV": {"HSE06": {"orthorhombic Hf₀.₅Zr₀.₅O₂": {"valence": 0.0, "conduction": 5.57}, "amorphous Al₂O₃": {"valence": 0.36, "conduction": 5.79}}, "HISS": {"orthorhombic Hf₀.₅Zr₀.₅O₂": {"valence": 0.0, "conduction": 6.44}, "amorphous Al₂O₃": {"valence": 0.36, "conduction": 6.86}}, "TASK": {"orthorhombic Hf₀.₅Zr₀.₅O₂": {"valence": 0.0, "conduction": 5.2}, "amorphous Al₂O₃": {"valence": 0.46, "conduction": 6.58}}, "r²SCAN": {"orthorhombic Hf₀.₅Zr₀.₅O₂": {"valence": 0.0, "conduction": 4.45}, "amorphous Al₂O₃": {"valence": 0.44, "conduction": 4.82}}, "G₀W₀ from HSE06, in the bulk crystal, on HSE06's scale, with no like correction to the defect's levels": {"known_error": "G₀W₀'s edges aren't shown to be better than the hybrids'. It has no vertex terms or vibrations, its gap of Si is 1.41 eV, or 26% over the 1.12 measured at room temperature, and a start from r²SCAN made seven crystals' gaps 6 to 15% narrower.", "orthorhombic Hf₀.₅Zr₀.₅O₂": {"valence": -0.77, "conduction": 5.62}}}, "binding_energy_eV": {"against a free H atom": {"with both in charge +2": {"HSE06": 0.77, "HISS": 0.71, "r²SCAN": 0.82}, "with both in charge +1": {"HSE06": 3.74, "HISS": 3.84, "r²SCAN": 3.81}, "at the valence edge": {"HSE06": 4.97, "HISS": 5.57, "r²SCAN": 4.18}, "at mid-gap": {"HSE06": 2.19, "HISS": 2.35, "r²SCAN": 2.43}, "at the conduction edge": {"HSE06": 2.93, "HISS": 2.92, "r²SCAN": 3.4}}, "against interstitial H, as found at one place 5.4 Å into the amorphous Al₂O₃": {"at the valence edge, where HSE06 gives that the charge +1": {"HSE06": -0.55, "r²SCAN": -0.57}, "at mid-gap, where HSE06 gives that the charge +1": {"HSE06": -0.55, "r²SCAN": -0.09}, "at the conduction edge, where HSE06 gives that the charge −1": {"HSE06": 0.29, "r²SCAN": 1.03}}}, "reaction_energy_at_mid-gap_eV": {"exchanging atoms with H₂ molecules": {"HSE06": 0.08, "HISS": -0.09, "r²SCAN": -0.1}}, "effect on the gap of orthorhombic Hf₀.₅Zr₀.₅O₂": {"bare, it has a deep level in the gap; with the passivant, it has a deep level in the gap, but in charge +3 the passivant has left the vacancy": ["HSE06", "HISS", "TASK", "r²SCAN"]}, "lowest_held_charges_as_the_Fermi_level_rises_through_that_gap": {"bare": {"HSE06": ["+2", "+1", "0"], "HISS": ["+2", "+1", "0"], "TASK": ["+2", "+1", "0"], "r²SCAN": ["+2", "+1", "0"]}, "passivated": {"HSE06": ["+3", "+1"], "HISS": ["+3", "+1"], "TASK": ["+3", "+1"], "r²SCAN": ["+3", "+1"]}}, "charge_transition_levels_eV": {"bare": {"+2/+1": {"HSE06": 4.42, "HISS": 5.1, "TASK": 3.94, "r²SCAN": 3.6}, "+1/0": {"HSE06": 4.76, "HISS": 5.52, "TASK": 4.41, "r²SCAN": 4.04}}, "passivated": {"+3/+2, which are never the lowest together in HSE06": {"HSE06": 4.21, "HISS": 4.86, "TASK": 3.86, "r²SCAN": 3.36}, "+3/+1": {"HSE06": 2.83, "HISS": 3.42, "TASK": 2.15, "r²SCAN": 1.99}, "+2/+1, which are never the lowest together in HSE06": {"HSE06": 1.45, "HISS": 1.97, "TASK": 0.45, "r²SCAN": 0.61}}}, "agreement_of_the_functionals": {"spread_of_the_binding_energy_at_mid-gap": "0.24 eV, or 11% of HSE06's binding energy", "all_give_the_reaction_with_the_elements_one_sign": false}, "bare_at_mid-gap_in_HSE06": [{"charge": "+2", "net_spin_moment_mu_B": 0, "atoms": [{"atom": "Al200", "bonds_angstrom": {"O227": 1.825, "O283": 1.835, "O254": 1.861, "O261": 1.875, "O217": 1.916}, "iao_charge": 1.26, "iao_charge_in_the_clean_stack": 1.26}, {"atom": "Al180", "bonds_angstrom": {"O211": 1.735, "O137": 1.756, "O265": 1.758, "O237": 1.928, "O149": 2.086}, "iao_charge": 1.22, "iao_charge_in_the_clean_stack": 1.2}, {"atom": "Hf47", "bonds_angstrom": {"O120": 1.989, "O137": 2.039, "O130": 2.04, "O274": 2.088, "O261": 2.167, "O110": 2.179}, "iao_charge": 1.58, "iao_charge_in_the_clean_stack": 1.58}], "distances_across_the_defect_angstrom": {"Al180–Hf47": 3.26, "Al200–Hf47": 3.61, "Al200–Al180": 4.44}, "new_bonds_angstrom": {"Al153–O255": 2.19, "Al200–O254": 1.86}, "largest_move_of_a_host_atom_angstrom": {"within 5 Å": 0.71, "beyond": 0.2}, "included_correction_for_periodic_images_eV": 0.19}], "passivated_in_HSE06": [{"charge": "+3", "net_spin_moment_mu_B": 0, "atoms": [{"atom": "H286", "bonds_angstrom": {"O211": 0.998}, "iao_charge": 0.38}, {"atom": "Zr43", "bonds_angstrom": {"O128": 2.016, "O143": 2.081, "O99": 2.087, "O137": 2.103, "O115": 2.11, "O104": 2.137}, "iao_charge": 1.62, "iao_charge_in_the_clean_stack": 1.62}, {"atom": "O265", "bonds_angstrom": {"Al180": 1.731, "Al188": 1.88, "Al161": 1.973, "Hf49": 2.768}, "bond_angles_degrees": [72.6, 96.3, 101.7, 108.8, 124.6, 132.3], "iao_charge": -0.88, "iao_charge_in_the_clean_stack": -0.85}, {"atom": "O149", "bonds_angstrom": {"Al161": 1.948, "Hf49": 2.13, "Zr42": 2.26}, "bond_angles_degrees": [89.7, 102.9, 151.5], "iao_charge": -0.84, "iao_charge_in_the_clean_stack": -0.81}, {"atom": "Al180", "bonds_angstrom": {"O137": 1.723, "O265": 1.731, "O211": 1.757, "O237": 1.793}, "bond_angles_degrees": [92.6, 95.7, 104.6, 111.2, 121.9, 130.9], "iao_charge": 1.26, "iao_charge_in_the_clean_stack": 1.2}, {"atom": "Al161", "bonds_angstrom": {"O141": 1.78, "O238": 1.787, "O271": 1.826, "O149": 1.948, "O265": 1.973}, "iao_charge": 1.28, "iao_charge_in_the_clean_stack": 1.31}, {"atom": "O211", "bonds_angstrom": {"H286": 0.998, "Al180": 1.757, "Al179": 1.845}, "bond_angles_degrees": [107.2, 125.7, 126.7], "iao_charge": -0.78, "iao_charge_in_the_clean_stack": -0.9}], "new_bonds_angstrom": {"Al153–O255": 2.22, "Al161–O265": 1.97, "Al200–O254": 1.85, "O211–H286": 1.0}, "broken_bonds_angstrom": {"Zr43–O265": 3.32, "O149–Al180": 2.67, "Al161–O211": 2.76}, "largest_move_of_a_host_atom_angstrom": {"within 5 Å": 0.99, "beyond": 0.32}, "included_correction_for_periodic_images_eV": 0.45, "near_atoms_angstrom": {"H286": [-0.35, 1.03, 1.43], "O211": [-0.99, 0.29, 1.61], "Al180": [-1.87, -0.62, 0.39], "Hf47": [0.57, -0.7, -1.9], "O261": [2.07, 0.09, -0.53], "O137": [-1.44, -1.06, -1.23], "O274": [0.92, -2.29, -0.61], "Al200": [2.0, 1.78, 0.23], "O283": [0.61, 2.24, 1.4], "Al192": [0.4, -2.5, 1.08], "O237": [-1.42, -2.2, 1.12], "O130": [-0.47, 0.84, -2.69], "O149": [-2.14, 1.84, -0.62], "O228": [1.59, -1.5, 1.97], "Al172": [2.85, -0.74, 1.01], "O227": [1.19, 2.74, -1.08], "O265": [-3.49, -0.01, 0.46], "Al179": [-0.9, -0.09, 3.41], "Zr42": [-0.74, 2.83, -2.1], "Al161": [-3.18, 1.86, 1.02], "O271": [-2.13, 3.05, 1.92], "Zr43": [-3.08, -1.87, -2.26], "O99": [-1.78, -1.51, -3.86], "Hf49": [-3.93, 1.61, -1.75], "O115": [-3.7, 0.0, -3.02], "O238": [-3.88, 1.65, 2.65], "O141": [-4.52, 2.5, 0.04], "O143": [-4.71, -1.93, -0.97], "Al188": [-5.17, -0.85, 0.43], "O128": [-2.87, -3.85, -2.54], "O104": [-4.77, -2.33, -3.49]}}, {"charge": "+2", "net_spin_moment_mu_B": 1, "atoms": [{"atom": "H286", "bonds_angstrom": {"O137": 0.97}, "iao_charge": 0.39}, {"atom": "Hf47", "bonds_angstrom": {"O130": 2.02, "O120": 2.063, "O274": 2.092, "O110": 2.15, "O261": 2.153, "O137": 2.223}, "iao_charge": 1.45, "iao_charge_in_the_clean_stack": 1.58}, {"atom": "Al180", "bonds_angstrom": {"O211": 1.765, "O265": 1.838, "O137": 1.976, "O237": 2.015, "O149": 2.022}, "iao_charge": 0.99, "iao_charge_in_the_clean_stack": 1.2}], "new_bonds_angstrom": {"O137–H286": 0.97, "Al153–O255": 2.21, "Al200–O254": 1.87}, "largest_move_of_a_host_atom_angstrom": {"within 5 Å": 0.27, "beyond": 0.72}, "hirshfeld_spins": {"Hf47": 0.31, "Al180": 0.27, "O137": 0.06}, "hyperfine_couplings_MHz": [{"atom": "Al180", "isotope": "Al-27", "isotropic": 342.5, "principal_values": [320.5, 320.9, 386.0]}, {"atom": "Hf47", "isotope": "Hf-177", "isotropic": 141.9, "principal_values": [125.5, 129.6, 170.5]}, {"atom": "O137", "isotope": "O-17", "isotropic": -38.1, "principal_values": [-54.5, -30.0, -29.8]}, {"atom": "O149", "isotope": "O-17", "isotropic": -31.4, "principal_values": [-40.3, -26.9, -26.8]}], "localised_orbitals": [{"eV": 2.81, "spin": "up", "filling": 1.0, "share_on_the_near_atoms": 0.72, "largest_shares": {"Al180": 0.3, "Hf47": 0.23, "O137": 0.07, "O261": 0.06}}], "included_correction_for_periodic_images_eV": 0.21}, {"charge": "+1", "net_spin_moment_mu_B": 0, "atoms": [{"atom": "H286", "bonds_angstrom": {"Al180": 1.716, "Hf47": 2.023}, "bond_angles_degrees": [105.1], "iao_charge": -0.26}], "new_bonds_angstrom": {"Hf47–H286": 2.02, "Al180–H286": 1.72, "Al200–O254": 1.87}, "largest_move_of_a_host_atom_angstrom": {"within 5 Å": 0.7, "beyond": 0.16}, "included_correction_for_periodic_images_eV": 0.04}], "hydrogen's_vibrations_in_r²SCAN": {"charge": "+1", "harmonic_modes_of_its_H_with_all_other_atoms_held_per_cm": [770, 1299, 1631], "their_zero_point_energy_eV": {"H": 0.229, "D": 0.162}}, "higher_forms_with_the_passivant": {"charge +3": {"HSE06": [{"eV_higher": 0.12, "net_spin_moment_mu_B": 0, "new_bonds_angstrom": {"Zr41–H286": 2.47, "Al153–O255": 2.15, "Al200–O254": 1.87, "O274–H286": 0.98}}], "r²SCAN": [{"eV_higher": 0.09, "net_spin_moment_mu_B": 0, "new_bonds_angstrom": {"Al153–O255": 2.16, "Al200–O254": 1.87, "O274–H286": 0.98}}, {"eV_higher": 0.12, "net_spin_moment_mu_B": 0, "new_bonds_angstrom": {"O149–H286": 1.03, "Al153–O255": 2.12, "Al200–O254": 1.89}, "broken_bonds_angstrom": {"Zr43–O137": 3.95, "O149–Al180": 2.69, "Al187–O219": 2.42}}, {"eV_higher": 0.16, "net_spin_moment_mu_B": 0, "new_bonds_angstrom": {"O149–H286": 0.98, "Al153–O255": 2.13, "Al200–O254": 1.86}, "broken_bonds_angstrom": {"O149–Al180": 2.75}}, {"eV_higher": 0.25, "net_spin_moment_mu_B": 0, "new_bonds_angstrom": {"O137–H286": 0.98, "Al153–O255": 2.15, "Al200–O254": 1.87}}, {"eV_higher": 0.37, "net_spin_moment_mu_B": 0, "new_bonds_angstrom": {"Hf47–H286": 2.17, "O137–H286": 1.03, "Al153–O255": 2.16, "Al200–O254": 1.87}}]}, "charge +2": {"HSE06": [{"eV_higher": 0.05, "net_spin_moment_mu_B": 1, "new_bonds_angstrom": {"Al153–O255": 2.23, "Al200–O254": 1.88, "O274–H286": 0.98}}], "r²SCAN": [{"eV_higher": 0.07, "net_spin_moment_mu_B": 1, "new_bonds_angstrom": {"Al200–O254": 1.88, "O274–H286": 0.98}}, {"eV_higher": 0.13, "net_spin_moment_mu_B": 1, "new_bonds_angstrom": {"Al161–O265": 2.01, "Al200–O254": 1.87, "O211–H286": 0.99}, "broken_bonds_angstrom": {"Zr43–O265": 3.18, "Al161–O211": 2.33}}, {"eV_higher": 0.18, "net_spin_moment_mu_B": 1, "new_bonds_angstrom": {"O149–Al157": 2.05, "O149–H286": 1.01, "Al153–O255": 2.18, "Al200–O254": 1.88}, "broken_bonds_angstrom": {"Hf49–O149": 2.86, "O149–Al180": 2.71}}, {"eV_higher": 0.32, "net_spin_moment_mu_B": 1, "new_bonds_angstrom": {"O149–H286": 0.99, "Al153–O255": 2.18, "Al161–O265": 1.99, "Al200–O254": 1.86}, "broken_bonds_angstrom": {"Zr43–O265": 2.95, "O149–Al180": 2.87}}, {"eV_higher": 0.48, "net_spin_moment_mu_B": 1, "new_bonds_angstrom": {"Al153–O255": 2.21, "Al200–O254": 1.87, "O211–H286": 0.98}}, {"eV_higher": 0.57, "net_spin_moment_mu_B": 1, "new_bonds_angstrom": {"Al153–O255": 2.21, "Al180–H286": 1.89, "Al200–O254": 1.86}}]}, "charge +1": {"r²SCAN": [{"eV_higher": 2.84, "net_spin_moment_mu_B": 0, "new_bonds_angstrom": {"O137–H286": 0.98, "Al200–O254": 1.89}, "broken_bonds_angstrom": {"O137–Al180": 2.54}}, {"eV_higher": 3.2, "net_spin_moment_mu_B": 0, "new_bonds_angstrom": {"Al200–O254": 1.9, "O274–H286": 0.98}, "broken_bonds_angstrom": {"O149–Al180": 2.57}}, {"eV_higher": 3.55, "net_spin_moment_mu_B": 0, "new_bonds_angstrom": {"Al200–O254": 1.89, "O211–H286": 0.98}, "broken_bonds_angstrom": {"O149–Al180": 2.63}}]}}, "charges_tried_and_not_held_with_the_passivant": {"r²SCAN": {"0": "an electron lay in the stack's own empty states, wholly or in part", "−1": "an electron lay in the stack's own empty states, wholly or in part"}}, "run_times": ["r²SCAN relaxation in our DFT code, 79 runs (284 to 286 atoms): 133 to 3,244 s each on 16 vCPUs (AMD EPYC, AMD EPYC 9755, Intel Xeon, Intel Xeon 6975P-C, Intel Xeon Platinum 8488C).", "search of the defect's forms with the learned potential PET-MAD, 6 runs (284 to 286 atoms): 206 to 450 s each on 16 vCPUs (AMD EPYC, Intel Xeon).", "r²SCAN single point with a search for lower states in our DFT code, 13 runs (284 to 286 atoms): 300 to 1,146 s each on 16 vCPUs (AMD EPYC, AMD EPYC 9755, Intel Xeon).", "r²SCAN rough single points on the proposed forms in our DFT code, 7 runs (284 to 286 atoms): 209 to 548 s each on 16 vCPUs (AMD EPYC, AMD EPYC 9755, Intel Xeon).", "relaxations with a learned potential, and not DFT, 18 runs (284 to 286 atoms): 7 to 19 s each on one shared H100.", "HSE06 relaxation in our DFT code, 8 runs (284 to 286 atoms): 478 to 845 s each on 16 vCPUs (AMD EPYC, AMD EPYC 9755, Intel Xeon).", "HSE06 single point with a search for lower states in our DFT code (285 atoms): 51 s on one H200.", "HSE06 relaxation in our DFT code, 5 runs (284 to 286 atoms): 598 to 1,693 s each on 32 vCPUs (AMD EPYC, Intel Xeon).", "HSE06 single point with a search for lower states in our DFT code, 6 runs (284 to 285 atoms): 51 to 72 s each on one H100.", "HISS single point with a search for lower states in our DFT code, 3 runs (284 atoms): 1,507 to 3,506 s each on 32 vCPUs (AMD EPYC, Intel Xeon).", "HISS single point with a search for lower states in our DFT code (285 atoms): 72 s on one H200.", "TASK single point with a search for lower states in our DFT code, 4 runs (284 to 285 atoms): 287 to 2,453 s each on 16 vCPUs (AMD EPYC, Intel Xeon).", "HSE06 relaxation in our DFT code, 3 runs (285 atoms): 20 to 21 s each on one H100.", "HISS single point with a search for lower states in our DFT code, 3 runs (285 atoms): 64 to 71 s each on one H100.", "TASK single point with a search for lower states in our DFT code, 3 runs (285 atoms): 17 to 19 s each on one H100.", "r²SCAN relaxation in our DFT code (285 atoms): 22 s on one H100.", "r²SCAN displacements of hydrogen in our DFT code (285 atoms): 341 s on 16 vCPUs (Intel Xeon 6975P-C).", "HSE06 single point with a search for lower states in our DFT code, 3 runs (286 atoms): 1,130 to 1,850 s each on 32 vCPUs (AMD EPYC, AMD EPYC 9755)."]}